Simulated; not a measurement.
{"material": "amorphous SiO₂/largely crystalline HfO₂ with an oxide layer of 50% Dy and 50% Po", "family": "dipole layers between amorphous silica and largely crystalline hafnia", "design": {"dopant": "Dy", "codopant": "Po", "share": 50}, "added_cations_1e14_per_cm2": {"Dy": 3.63, "Po": 3.63}, "method": "Learned potentials made this structure. NEP89 quenched the two films, and PET-MAD relaxed them, and then, with every mass set to 25 u, melted the middle of the stack at 5000 K, held it at 3200 K for 4.5 ps, cooled it to 1400 K in 9 ps and then to 100 K, and relaxed it. r²SCAN in our DFT code at 500 eV (PAW, Γ point, dipole correction) then relaxed it for up to 12 steps, towards 0.12 eV/Å. Atoms tagged 0 stayed where the potentials put them, and those tagged 2 moved as one body. The undoped stacks' and crystalline oxides' values were calculated beforehand in our DFT code, with the same PAW files. A threshold shift is the vacuum step of a blank, which is the same stack with a layer of HfO₂, less this stack's. The learned potential is poor for open 4f shells, so it melted Y in place of Dy, and only the DFT relaxation tells the two apart. There Dy is trivalent, with its 4f electrons held in the core, so their levels are left out of the gap.", "check_against_measurements": "This method missed its check: for six elements, differences between mean shifts were 0.32 V off, where 0.25 was allowed and predicting no change gives 0.44. That supports a large change's direction, and not its size. The other quantities are unchecked. Measured with Dy alone, in other stacks: about −0.25 V from a 1 nm cap, of which an unknown share reached the interface (Van Elshocht et al., Journal of Vacuum Science and Technology B 27, 209, 2009). No measured shift was compared for Po.", "limits": "There is no silicon channel, gate metal or fixed charge, and the layer was put at the interface by hand. The potentials have no explicit long-range electrostatics. PET-MAD's energies favour large dipoles more than r²SCAN's do, so it probably exaggerates differences between layers. The slab's free faces can set its gap. The melt's height is fixed by an assumed volume for each oxide, which the added thickness mostly repeats.", "note": "This is one small glass. Its step scatters from glass to glass by 0.6 to 1.2 V, depending on the layer, so only the mean of many is a prediction. A state's shares are as our DFT code divides it among the atoms, and another division would give other shares.", "caution": "Some of these results are doubtful; see the notes after them.", "zero_of_the_shifts": "The blank only adds HfO₂ to HfO₂, which should shift nothing, yet its vacuum step lies 0.26 ± 0.05 V from that of the stack with no layer, for an unknown cause. So the zero of these shifts is unsure by about that much, and those from the blank were mostly more negative than the measured ones.", "threshold_shift_of_all_cells_V": {"mean": -0.681, "standard_error": 0.073, "cells": 126, "mean_from_the_stack_with_no_layer": -0.402}, "r2SCAN": {"vacuum_step_hafnia_less_silica_eV": 1.402, "slab_gap_eV": 1.767, "highest_filled_state_shares": {"O": 0.95, "Si": 0.0, "Hf": 0.05, "Po": 0.0, "Dy": 0.0}, "lowest_empty_state_shares": {"O": 0.49, "Si": 0.01, "Hf": 0.01, "Po": 0.46, "Dy": 0.02}, "threshold_shift_V": -2.136, "largest_force_left_eV_per_angstrom": 0.101, "dopants": {"Dy": {"effective_coordination_number": 4.93, "oxygen_bond_angstrom": 2.219, "share_of_its_oxygens_on_Si": 0.27, "share_of_its_oxygens_on_Hf": 0.47}, "Po": {"effective_coordination_number": 3.74, "oxygen_bond_angstrom": 2.086, "share_of_its_oxygens_on_Si": 0.38, "share_of_its_oxygens_on_Hf": 0.31}}, "Si_O_Si_bridges": 43, "oxygens_on_one_Si": 10, "O_O_bonds": 0}, "structure_from_the_learned_potentials": {"cell_angstrom": [10.5, 10.5, 29.0], "elements": "O O Si O O O O O O O Si O O O Si Si O O Si Si O O Si Si O O Si O Si Si O Si Si Si Si Si O Si Si O Si O Si O O O O O Si O O O O O O Si O O O O O O O Si O O Si O O O O O O Hf Hf Hf O O O Hf O O O O O Hf O O O Hf Hf Hf O O O Hf O O O O O Hf O O O O O O O Hf O O O O Hf O Hf O O Hf Hf O O O Hf O O O O O Hf O Hf Hf Hf Hf O Hf O O O Hf O Hf O O O O O Po Dy Dy O O O O Po Dy Dy O O Po O O Po O", "tags": "1010001011010010111101101000001110001111111110101111000010000010000101112211222121112211111212222121121221212212111112122111222222211112111222211111111111111111111111", "positions_angstrom": [[8.461, 8.754, 9.918], [10.096, 2.97, 5.95], [1.117, 9.964, 11.367], [10.276, 7.886, 8.073], [8.275, 9.634, 7.429], [0.673, 5.413, 7.191], [8.248, 4.645, 10.408], [6.567, 9.819, 5.284], [1.096, 6.623, 9.689], [1.967, 8.673, 11.8], [7.968, 6.648, 6.298], [7.266, 2.753, 12.409], [10.433, 0.871, 7.494], [6.603, 4.826, 8.29], [6.615, 7.515, 13.144], [10.237, 1.318, 5.939], [4.475, 10.384, 17.059], [7.276, 5.736, 18.003], [7.198, 1.603, 11.245], [2.073, 5.82, 10.679], [8.426, 7.992, 5.443], [1.622, 0.76, 12.237], [4.655, 2.55, 10.09], [3.906, 7.888, 7.848], [3.569, 6.362, 11.019], [9.047, 0.356, 5.315], [1.273, 0.52, 8.325], [5.052, 3.951, 6.469], [8.095, 9.594, 5.816], [8.754, 8.41, 8.381], [5.51, 3.942, 10.426], [4.845, 7.316, 10.688], [1.792, 2.954, 10.14], [2.573, 0.771, 5.785], [4.541, 2.48, 6.92], [5.128, 10.182, 5.95], [1.287, 5.736, 12.097], [1.755, 1.199, 13.84], [8.53, 9.339, 11.431], [7.999, 8.173, 12.455], [6.668, 4.975, 9.874], [5.352, 7.926, 12.133], [2.051, 3.899, 15.234], [2.257, 4.461, 9.829], [6.08, 0.037, 15.061], [2.347, 10.496, 7.221], [5.713, 1.438, 10.59], [4.578, 6.407, 7.7], [9.253, 3.357, 9.891], [0.192, 3.188, 10.708], [6.18, 6.442, 10.298], [8.311, 2.065, 10.115], [7.896, 7.128, 7.867], [5.435, 1.147, 6.632], [3.135, 2.264, 6.124], [9.962, 4.317, 6.912], [7.588, 0.112, 11.696], [4.354, 2.448, 8.526], [2.32, 7.533, 7.61], [6.473, 6.124, 5.941], [8.878, 5.3, 6.188], [1.109, 0.936, 5.104], [4.348, 8.252, 9.425], [0.96, 6.769, 8.085], [9.624, 3.639, 8.358], [4.681, 8.892, 6.835], [5.628, 5.337, 7.092], [1.664, 2.022, 8.85], [3.78, 10.468, 5.026], [10.043, 9.761, 11.735], [7.059, 5.929, 13.086], [1.179, 10.168, 9.712], [5.706, 5.595, 21.964], [6.961, 2.093, 23.545], [8.451, 3.792, 18.645], [5.734, 2.245, 19.88], [8.429, 5.597, 22.15], [5.706, 2.094, 21.963], [5.669, 0.344, 23.92], [3.262, 3.827, 18.349], [5.667, 7.35, 23.92], [9.702, 0.388, 20.257], [9.929, 8.981, 18.475], [1.765, 0.354, 20.151], [0.414, 3.846, 23.912], [9.545, 7.346, 22.438], [2.482, 9.082, 18.491], [9.815, 7.268, 20.31], [7.17, 7.221, 20.077], [3.372, 7.187, 18.554], [5.902, 9.035, 16.479], [6.963, 9.092, 23.545], [6.981, 3.961, 19.964], [3.181, 2.096, 22.159], [5.709, 9.091, 21.962], [9.543, 3.846, 22.437], [0.415, 0.345, 23.912], [7.307, 9.153, 17.955], [8.431, 9.095, 22.151], [4.444, 3.824, 20.306], [7.379, 1.685, 18.845], [4.293, 7.348, 22.45], [10.412, 7.481, 13.411], [8.11, 7.344, 23.968], [2.855, 3.846, 23.972], [1.819, 7.235, 20.071], [5.667, 3.848, 23.92], [1.798, 3.871, 19.838], [8.108, 3.846, 23.964], [1.706, 9.094, 23.545], [9.789, 3.79, 20.272], [0.413, 7.346, 23.912], [4.438, 7.162, 20.237], [9.765, 5.558, 18.324], [8.48, 7.379, 18.69], [4.574, 0.551, 20.247], [0.692, 2.083, 19.802], [0.457, 5.59, 21.956], [3.312, 3.643, 16.184], [1.707, 5.593, 23.544], [6.962, 5.596, 23.545], [9.84, 2.084, 18.205], [4.616, 7.733, 17.054], [2.086, 1.957, 18.236], [9.544, 0.346, 22.439], [3.178, 9.098, 22.159], [2.854, 0.346, 23.974], [3.179, 5.597, 22.158], [0.454, 2.094, 21.958], [8.11, 0.344, 23.967], [4.295, 0.346, 22.451], [6.451, 7.819, 14.725], [8.69, 0.199, 18.49], [0.856, 9.016, 19.896], [3.322, 0.439, 18.703], [4.295, 3.848, 22.448], [2.987, 0.497, 14.647], [5.892, 5.732, 19.811], [9.303, 5.174, 14.676], [0.456, 9.091, 21.957], [8.427, 2.095, 22.151], [1.708, 2.095, 23.544], [2.853, 7.346, 23.973], [0.676, 5.586, 19.842], [0.725, 3.758, 16.161], [0.35, 0.795, 14.552], [1.958, 5.482, 14.773], [1.936, 5.746, 17.988], [9.155, 0.143, 16.491], [9.757, 9.064, 15.209], [0.308, 5.984, 16.357], [9.309, 5.736, 12.726], [1.911, 2.85, 13.965], [4.712, 2.039, 13.4], [8.218, 3.593, 16.669], [8.988, 7.453, 16.353], [5.56, 3.819, 13.123], [9.727, 2.245, 15.959], [7.396, 5.469, 15.79], [1.094, 8.17, 15.586], [3.215, 2.464, 10.868], [4.69, 1.438, 15.495], [4.524, 5.408, 18.296], [6.088, 3.897, 15.008], [1.91, 7.346, 13.528], [4.605, 2.283, 18.215]]}, "structure_after_r2SCAN": {"cell_angstrom": [10.5, 10.5, 29.0], "elements": "O O Si O O O O O O O Si O O O Si Si O O Si Si O O Si Si O O Si O Si Si O Si Si Si Si Si O Si Si O Si O Si O O O O O Si O O O O O O Si O O O O O O O Si O O Si O O O O O O Hf Hf Hf O O O Hf O O O O O Hf O O O Hf Hf Hf O O O Hf O O O O O Hf O O O O O O O Hf O O O O Hf O Hf O O Hf Hf O O O Hf O O O O O Hf O Hf Hf Hf Hf O Hf O O O Hf O Hf O O O O O Po Dy Dy O O O O Po Dy Dy O O Po O O Po O", "tags": "1010001011010010111101101000001110001111111110101111000010000010000101112211222121112211111212222121121221212212111112122111222222211112111222211111111111111111111111", "positions_angstrom": [[8.378, 8.74, 9.895], [10.096, 2.97, 5.95], [1.077, 9.84, 11.281], [10.276, 7.886, 8.073], [8.275, 9.634, 7.429], [0.673, 5.413, 7.191], [8.236, 4.631, 10.377], [6.567, 9.819, 5.284], [1.079, 6.611, 9.681], [1.899, 8.57, 11.811], [7.968, 6.648, 6.298], [7.202, 2.754, 12.383], [10.433, 0.871, 7.494], [6.603, 4.826, 8.29], [6.559, 7.384, 13.049], [10.237, 1.318, 5.939], [4.168, 10.066, 16.837], [7.05, 5.398, 17.824], [7.176, 1.598, 11.234], [2.054, 5.756, 10.629], [8.426, 7.992, 5.443], [1.574, 0.707, 12.019], [4.65, 2.558, 10.084], [3.906, 7.888, 7.848], [3.561, 6.279, 10.911], [9.047, 0.356, 5.315], [1.273, 0.52, 8.325], [5.052, 3.951, 6.469], [8.095, 9.594, 5.816], [8.754, 8.41, 8.381], [5.5, 3.948, 10.404], [4.805, 7.285, 10.646], [1.768, 2.935, 10.179], [2.573, 0.771, 5.785], [4.541, 2.48, 6.92], [5.128, 10.182, 5.95], [1.306, 5.578, 12.038], [1.622, 1.092, 13.646], [8.472, 9.306, 11.416], [7.888, 8.191, 12.446], [6.655, 4.981, 9.875], [5.269, 7.853, 12.103], [1.928, 3.691, 15.053], [2.183, 4.42, 9.726], [5.916, -0.208, 14.97], [2.347, 10.496, 7.221], [5.702, 1.434, 10.55], [4.578, 6.407, 7.7], [9.232, 3.336, 9.877], [0.153, 3.175, 10.718], [6.16, 6.46, 10.228], [8.282, 2.057, 10.086], [7.896, 7.128, 7.867], [5.435, 1.147, 6.632], [3.135, 2.264, 6.124], [9.962, 4.317, 6.912], [7.596, 0.123, 11.682], [4.354, 2.448, 8.526], [2.32, 7.533, 7.61], [6.473, 6.124, 5.941], [8.878, 5.3, 6.188], [1.109, 0.936, 5.104], [4.321, 8.265, 9.413], [0.96, 6.769, 8.085], [9.624, 3.639, 8.358], [4.681, 8.892, 6.835], [5.628, 5.337, 7.092], [1.662, 1.976, 8.909], [3.78, 10.468, 5.026], [10.008, 9.641, 11.669], [7.032, 5.825, 12.879], [1.143, 10.055, 9.624], [5.404, 5.231, 21.748], [6.659, 1.729, 23.33], [8.176, 3.442, 18.45], [5.464, 1.874, 19.674], [8.127, 5.233, 21.935], [5.404, 1.729, 21.748], [5.367, -0.02, 23.704], [3.027, 3.493, 18.2], [5.365, 6.986, 23.704], [9.418, 0.037, 20.034], [9.699, 8.64, 18.231], [1.481, 0.012, 19.935], [0.112, 3.481, 23.696], [9.243, 6.981, 22.223], [2.213, 8.728, 18.289], [9.554, 6.926, 20.084], [6.903, 6.894, 19.878], [3.123, 6.844, 18.36], [5.643, 8.743, 16.323], [6.661, 8.728, 23.33], [6.689, 3.598, 19.733], [2.879, 1.732, 21.944], [5.407, 8.726, 21.746], [9.241, 3.481, 22.222], [0.113, -0.02, 23.697], [7.085, 8.827, 17.744], [8.129, 8.73, 21.936], [4.148, 3.432, 20.065], [7.102, 1.326, 18.602], [3.991, 6.984, 22.234], [10.271, 7.233, 13.257], [7.808, 6.979, 23.753], [2.553, 3.481, 23.756], [1.556, 6.877, 19.859], [5.365, 3.483, 23.705], [1.523, 3.527, 19.651], [7.806, 3.481, 23.748], [1.404, 8.73, 23.329], [9.501, 3.44, 20.043], [0.111, 6.981, 23.697], [4.18, 6.827, 20.021], [9.524, 5.219, 18.1], [8.221, 7.051, 18.52], [4.291, 0.194, 20.013], [0.429, 1.748, 19.615], [0.155, 5.225, 21.74], [3.158, 3.339, 15.997], [1.405, 5.229, 23.328], [6.66, 5.231, 23.329], [9.589, 1.75, 17.999], [4.36, 7.417, 16.833], [1.816, 1.638, 18.023], [9.242, -0.018, 22.224], [2.876, 8.734, 21.944], [2.552, -0.018, 23.759], [2.877, 5.233, 21.942], [0.152, 1.729, 21.742], [7.808, -0.02, 23.751], [3.993, -0.018, 22.235], [6.331, 7.583, 14.628], [8.454, -0.12, 18.286], [0.591, 8.658, 19.7], [3.02, 0.089, 18.505], [3.993, 3.484, 22.232], [2.816, 0.347, 14.465], [5.635, 5.401, 19.633], [9.198, 4.877, 14.542], [0.154, 8.726, 21.742], [8.125, 1.73, 21.935], [1.406, 1.731, 23.328], [2.551, 6.981, 23.757], [0.411, 5.24, 19.659], [0.582, 3.496, 15.931], [0.191, 0.697, 14.274], [1.849, 5.302, 14.669], [1.706, 5.385, 17.798], [9.004, -0.163, 16.276], [9.498, 8.737, 15.093], [0.134, 5.684, 16.232], [9.259, 5.442, 12.62], [1.842, 2.74, 13.709], [4.704, 1.826, 13.3], [8.014, 3.278, 16.439], [8.769, 7.13, 16.145], [5.369, 3.635, 13.08], [9.588, 1.965, 15.795], [7.288, 5.212, 15.668], [0.876, 7.924, 15.466], [3.226, 2.528, 10.884], [4.508, 1.167, 15.43], [4.284, 5.081, 18.104], [5.802, 3.842, 14.94], [1.753, 7.188, 13.523], [4.362, 1.922, 17.972]]}, "notes_on_the_results": {"known_limit": "Where our DFT code holds a lanthanide's 4f shell in the core, it uses pslibrary's PAW files with an added f projector. That projector was set by agreement with VASP, so a repeat in VASP isn't wholly independent. "}, "run_times": ["melt and quench of 2 cells with the learned potential PET-MAD, 64 runs (166 atoms): 2,064 to 7,037 s each on 4 vCPUs (AMD EPYC, Intel Xeon).", "r²SCAN relaxation in our DFT code, 128 runs (166 atoms): 518 to 2,985 s each on 16 vCPUs (AMD EPYC, Intel Xeon).", "HSE06 single point in our DFT code, 4 runs (166 atoms): 875 to 1,582 s each on 16 vCPUs (AMD EPYC, Intel Xeon)."]}